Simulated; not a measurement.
{"formula": "HfAg2Zn3", "space_group": "P4/mmm", "property": "relaxed structure and formation energy", "method": {"name": "r²SCAN", "program": "dft", "known_error": "On alloys and other crystals with few anions or none in our tests, it missed measured formation enthalpies by 0.05 eV per atom and volumes by 1.5% on average. Its competing phases and elements may have used any of our builds. Put on one zero, their energies agreed within 0.13 meV per atom in nine of ten, but about one magnetic run in fifty ended in another state."}, "notes": ["A learned potential took the relaxation's first steps, and DFT finished it. No distortion of lower symmetry was looked for, except any that an order of spins or orbitals brings, so the crystal may be unstable against one.", "The values with spin–orbit coupling rest on a further run, with no atom moved. All the others leave it out.", "The hull is built from a list of measured and predicted phases of these elements, in the same method. Most of those were relaxed by a learned potential and then loosely by DFT, which in a few left the potential's cell as it was.", "In our tests the cohesive energies of 22 transition metals missed by 0.4 eV per atom on average, and a compound carries its elements' errors in proportion.", "The states at the Fermi level are averaged over about 0.1 eV.", "A label such as Zn1 counts that element's sites, in the structure's order.", "The formation energy is relative to hcp Hf, fcc Ag and hcp Zn.", "Our list of phases has no other structure of this formula, so none was compared."], "structure": {"cell": {"a": 3.04, "c": 10.552}, "sites": [["Hf", "1a", 0, 0, 0], ["Ag", "2g", 0, 0, 0.3399], ["Zn", "1d", 0.5, 0.5, 0.5], ["Zn", "2h", 0.5, 0.5, 0.1813]], "relaxed_in": "r²SCAN", "before_relaxation": {"source": "a calculated one from the Alexandria database", "space_group": "P4/mmm", "cell": {"a": 3.068, "c": 10.743}, "sites": [["Hf", "1a", 0, 0, 0], ["Ag", "2g", 0, 0, 0.3385], ["Zn", "1d", 0.5, 0.5, 0.5], ["Zn", "2h", 0.5, 0.5, 0.1786]]}}, "values": {"formation_energy_eV_per_atom": -0.102, "energy_above_hull_meV_per_atom": 61, "cohesive_energy_eV_per_atom": 2.85, "band_gap_eV": 0.0, "states_at_fermi_level_per_eV_per_atom": 0.37, "unenhanced_sommerfeld_coefficient_mJ_per_K2_per_mol_of_atoms": 0.87, "density_g_per_cm3": 10.06, "volume_Å3_per_atom": 16.25, "magnetic_order": "none", "formation_energy_with_spin_orbit_eV_per_atom": -0.101, "band_gap_with_spin_orbit_eV": 0.0, "states_at_fermi_level_with_spin_orbit_per_eV_per_atom": 0.37, "dimensions_of_bonding": 3, "is_polar": false, "nearest_neighbours_Å": {"Ag–Zn": 2.72, "Hf–Zn": 2.88}, "neighbours": {"Hf": "8 Zn at 2.88 Å and 4 Hf at 3.04 Å [cuboctahedron]", "Ag": "8 Zn (4 at 2.72 and 4 at 2.73 Å) and 4 Ag at 3.04 Å", "Zn1": "8 Ag at 2.73 Å and 4 Zn at 3.04 Å", "Zn2": "4 Ag at 2.72 Å, 4 Hf at 2.88 Å and 4 Zn at 3.04 Å"}, "shortest_distances_of_other_pairs_Å": {"Hf–Ag": 3.59}, "lowest_mixture_of_other_formulas": [{"formula": "Ag2Zn", "space_group": "P-62m", "share_of_atoms": 0.5, "formation_energy_eV_per_atom": -0.038, "structure_is_from": "Alexandria"}, {"formula": "HfZn2", "space_group": "Fd-3m", "share_of_atoms": 0.5, "formation_energy_eV_per_atom": -0.288, "structure_is_from": "the Materials Project"}], "energy_above_that_mixture_meV_per_atom": 61}, "notes_on_the_results": {"notes": ["No lower state came from starting with parallel or opposed spins. The first, coarse run had moments, which died in the relaxation."]}, "run_times": {"relaxation_and_ground_state": ["The learned potential PET-MAD, first guess at the structure, which DFT may not use (6 atoms): 19 s on 4 vCPUs (AMD EPYC).", "r²SCAN single point, 12 runs: from 9 s (6 atoms, 324 k-points, light settings) to 51 s (12 atoms, 200 k-points, spin-polarised, light settings) on 4 vCPUs (Intel Xeon), summing to 4.3 min.", "r²SCAN relaxation, 3 runs (6 atoms): from 11 s to 23 s (both of those: 392 k-points, spin-polarised, 8 steps) on 16 vCPUs, summing to 46 s.", "r²SCAN single point with band energies (6 atoms, 486 k-points, bands at 207 k-points): 29 s on 4 vCPUs (Intel Xeon).", "r²SCAN single point with density of states (6 atoms, 200 k-points, 1,600-point k-mesh for the density of states): 27 s on 4 vCPUs (Intel Xeon).", "r²SCAN+SOC single point with density of states (6 atoms, 200 k-points, 1,600-point k-mesh for the density of states): 9 s on 16 vCPUs (AMD EPYC).", "Together these used 37 vCPU-minutes."]}}